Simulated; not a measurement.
{"molecule": "BiOF", "what": "The cross section and rate for the ionisation of fluorooxobismuth by electrons, with its polarisability, in the gas", "formula": "BiFO", "about": "Each species is calculated as one molecule in vacuum, in its lowest form found. Molecules are chosen to fill series, and some have never been made.", "series": ["The ions of MOF, in the gas"], "method": {"structure": "The lowest form found of the neutral, a singlet, from starts that the learned potential OrbMol-v2 proposed. It was relaxed in ωB97X-D3(BJ), in PySCF.", "cross_section": "The binary-encounter-Bethe (BEB) model of Kim and Rudd (Phys. Rev. A 50, 3954), a formula with no fitted constant, on the binding and kinetic energies of Hartree–Fock orbitals from PySCF 2.15.1. Those are in def2-TZVP. The level with the largest share (53%) of the orbital that ωB97X-D3(BJ)'s ion lacks is moved to ωB97M-V's vertical ionisation energy, as is any that lies above that, and the others keep Hartree–Fock's energies, which are often too deep. The rates depend strongly on those levels, so they're rougher than the peak. It's the total over all the ions that a collision gives, but leaves out excitation followed by autoionisation. Orbitals of like energies are listed together. Atoms beyond Ne have that basis uncontracted, and SBKJC core potentials, after Huo and Kim (Chem. Phys. Lett. 319, 576). Ionisation from those cores is left out.", "on_G₀W₀'s_levels": "The same sum, on ωB97X-D3(BJ)'s orbitals in that basis, with their binding energies from PySCF's G₀W₀ (density-fitted, by analytic continuation), and with no level moved. Each estimates a band of the photoelectron spectrum, without spin–orbit coupling, though beyond about 20 eV a real band often breaks up into satellites. Levels that DFT puts deeper than 40 eV only keep DFT's energies, and are marked so. A level's make-up is Löwdin's, in the free atoms' orbitals.", "dipole_and_polarisability": "ωB97M-V without its VV10 term, in PySCF, with all electrons in x2c-TZVPPall and diffuse functions. The polarisability is the electronic part alone, from the dipole in small static fields."}, "checks_against_measurements": ["On 13 measured peak cross sections of main-group molecules (etchants, CO2 and halides of Si, Ga, Ge and Sn), BEB on Hartree–Fock's levels is off by a mean of 1.54 Å² (20.6%), and it misses the limits that were set beforehand (20% in values, 50% in their differences, and 85% of those with the right sign). Its mean signed error is -9.8%, and its largest is 3.71 Å². Its differences between related molecules are 38% off, and 10 of the 11 that are clearly not zero have the right sign. On those 13, BEB on G₀W₀'s levels is off by 22.7%, and misses the limits too. On 7 more (alcohols, oxides of nitrogen and C2H2), which are too few to judge, the two are off by 12.5% and 20.6%, or 16.1% and 19.5% with a rough value for SiMe4.", "The rates, and the cross sections away from the peak, aren't checked.", "On 240 measured photoelectron bands up to 20 eV, of 50 small closed-shell molecules with no metal (matched in order), G₀W₀ is off by a mean of 0.24 eV (1.6%) and at most 1.0 eV, which passes the limit of 3% that was set beforehand. On 58 measured first bands of closed shells, many with heavy atoms, G₀W₀ is off by a mean of 0.15 eV (1.3%) and at most 0.5 eV, which passes the limit of 3% that was set beforehand. Radicals' aren't checked.", "On 16 measured polarisabilities (of hydrides, halides, three metallocenes and OsO4), ωB97M-V is off by a mean of 0.31 Å³ (3.6%), which passes the limit of 6% that was set beforehand, as do its trends. It had no case like this one, so this counts as unchecked."], "vertical_ionisation_energy_eV": {"ωB97M-V": 10.26, "PBE0-D3(BJ)": 10.22, "r²SCAN-D4": 10.28, "B2GP-PLYP-D3(BJ)": 10.58, "CCSD(T)": 10.54}, "Hartree–Fock_orbitals_[binding_eV,kinetic_eV,electrons]": [[11.5, 46.1, 2], [11.7, 48.0, 2], [12.4, 55.5, 2, "moved to the ionisation energy"], [15.8, 62.3, 2], [16.3, 79.3, 4], [20.7, 35.9, 2], [33.1, 71.9, 2], [41.0, 103.6, 2], [558.8, 794.8, 2], [713.9, 1013.5, 2]], "BEB_cross_section_Å²": {"12 eV": 0.207, "15 eV": 0.916, "20 eV": 2.19, "30 eV": 4.18, "50 eV": 5.94, "70 eV": 6.47, "100 eV": 6.48, "200 eV": 5.41, "500 eV": 3.32, "1000 eV": 2.05}, "its_peak": {"eV": 84, "Å²": 6.54}, "BEB_rate_coefficient_for_Maxwellian_electrons_m³_per_s": {"kT = 2 eV": {"value": 1.4e-16, "with_the_methods'_highest_and_lowest_ionisation_energies": [1.2e-16, 1.4e-16]}, "kT = 3 eV": {"value": 1.2e-15, "with_the_methods'_highest_and_lowest_ionisation_energies": [1.1e-15, 1.2e-15]}, "kT = 5 eV": {"value": 8e-15, "with_the_methods'_highest_and_lowest_ionisation_energies": [7.7e-15, 8e-15]}, "kT = 10 eV": {"value": 4.2e-14, "with_the_methods'_highest_and_lowest_ionisation_energies": [4.1e-14, 4.2e-14]}}, "on_G₀W₀'s_levels": {"G₀W₀_levels_[binding_eV,kinetic_eV,electrons,make-up]": [[10.5, 59.4, 2, "80% O 2p"], [10.9, 49.7, 2, "74% O 2p, 20% Bi 6p"], [11.3, 53.4, 2, "66% O 2p"], [14.0, 76.9, 4, "89% F 2p"], [14.2, 66.3, 2, "67% F 2p"], [19.0, 32.8, 2, "61% Bi 6s"], [27.6, 70.7, 2, "77% O 2s"], [34.8, 103.4, 2, "91% F 2s"], [522.4, 794.0, 2, "100% O 1s", "DFT's"], [672.4, 1012.9, 2, "100% F 1s", "DFT's"]], "BEB_cross_section_Å²": {"12 eV": 0.266, "15 eV": 1.07, "20 eV": 2.59, "30 eV": 4.75, "50 eV": 6.66, "70 eV": 7.21, "100 eV": 7.2, "200 eV": 5.98, "500 eV": 3.66, "1000 eV": 2.25}, "its_peak": {"eV": 83, "Å²": 7.27}, "BEB_rate_coefficient_for_Maxwellian_electrons_m³_per_s": {"kT = 2 eV": 1.6e-16, "kT = 3 eV": 1.4e-15, "kT = 5 eV": 9.3e-15, "kT = 10 eV": 4.8e-14}, "agreement": "Its first level, at 10.47 eV, is 3% above ωB97M-V's vertical ionisation energy without its spin–orbit shift. Its peak is 11% above that on Hartree–Fock's levels, and its rate at kT = 3 eV is 17% above theirs."}, "in_ωB97M-V": {"dipole_moment_D": 5.23, "mean_polarisability_Å³": 6.23}, "atoms_in_ωB97X-D3(BJ)_Å": "Bi 0.000 0.000 0.000; O 1.110 0.220 -1.485; F 1.098 -1.266 1.129", "run_times": ["ωB97X-D3(BJ) relaxations of a neutral species, with its vibrations, and its single points in four functionals and with spin–orbit coupling, and its ions at that structure, its Hartree–Fock orbitals and its dipole in small fields, in PySCF (3 atoms): 246 s on 4 vCPUs (AMD EPYC).", "ωB97X-D3(BJ) single points of a neutral and its cation, with the neutral's Hartree–Fock orbitals and G0W0 levels, in PySCF (3 atoms): 18 s on 4 vCPUs (AMD EPYC)."]}